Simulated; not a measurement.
{"formula": "RbBaInP2", "space_group": "C2/m", "property": "effective masses", "method": {"name": "r²SCAN+rVV10 without spin–orbit coupling or phonons, as the bare bands' conductivity masses, averaged over each edge's carriers at 300 K", "program": "The DFT code and BoltzTraP2 26.3.1", "known_error": "In our tests against HSE06 with spin–orbit coupling, r²SCAN's mean masses were 8% off for the electrons of 12 semiconductors and 13% off for the holes of nine, which were mostly too light."}, "notes": ["A carrier's mass is the harmonic mean over directions.", "The distance to the next band is the least at one k-point, among the states within 0.1 eV of the edge.", "Coordinates of k are in the reciprocal axes of the conventional cell."], "caution": "The crystal's structure or ground state is in some doubt; see the notes after the results.", "structure": {"cell": {"a": 16.879, "b": 4.427, "c": 9.802, "beta": 117.01}, "sites": [["Rb", "4i", 0.0946, 0, 0.4325], ["Ba", "4i", 0.2361, 0, 0.1746], ["In", "4i", 0.4423, 0, 0.1008], ["P", "4i", 0.1196, 0, 0.8181], ["P", "4i", 0.3883, 0, 0.8024]], "relaxed_in": "r²SCAN+rVV10", "starting_structure": "a calculated one from the Alexandria database"}, "values": {"electron_mass_mₑ": 0.24, "electron_masses_by_direction_mₑ": {"along b": 0.18, "at 12° from the normal to the bc plane": 0.23, "at 12° from c": 0.35}, "electron_density_of_states_mass_mₑ": 0.23, "effective_density_of_conduction_states_at_300_K_per_cm3": 2.7e+18, "conduction_bottom_at": "Γ", "distance_to_the_next_conduction_band_eV": 0.6, "hole_mass_mₑ": 0.59, "hole_masses_by_direction_mₑ": {"along b": 0.22, "at 8° from a": 1.7, "at 8° from the normal to the ab plane": 22}, "hole_density_of_states_mass_mₑ": 1.8, "effective_density_of_valence_states_at_300_K_per_cm3": 6.2e+19, "valence_top_at": "zone-boundary point k = (0, 0, 0.5)", "distance_to_the_next_valence_band_eV": 0.06}, "ground_state": {"method": "r²SCAN+rVV10", "program": "dft", "energy_above_hull_meV_per_atom": 69, "magnetic_order": "none"}, "notes_on_the_results": {"notes": ["The remaining notes are on the crystal's structure and ground state.", "At its size, the gap in r²SCAN+rVV10 is typically 20 to 40% too narrow, by our tests, and can be under half the real one."]}, "run_times": {"this_property": ["r²SCAN+rVV10 single point with band energies, 5 runs (10 atoms, 80 k-points): from 10 s (bands at 58 k-points) to 23 s (bands at 320 k-points) on 16 vCPUs (Intel Xeon), summing to 77 s.", "r²SCAN+rVV10 single point with band energies (10 atoms, 80 k-points, bands at 1 k-point): 12 s on 4 vCPUs (Intel Xeon).", "BoltzTraP2, band interpolation and Boltzmann transport (10 atoms, 4 bands, 479 irreducible k-points): 4 s on 4 vCPUs (AMD EPYC).", "Together these used 22 vCPU-minutes."]}}